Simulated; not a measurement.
{"formula": "CsAuI2Cl", "space_group": "I4/mmm", "property": "Bader charges", "method": {"name": "r²SCAN+rVV10, with Bader's analysis of the density", "program": "our DFT code", "known_error": "In our tests on over 100 crystals, our DFT code's and VASP's mean charges of an element differed by 0.01 e in the median, and by about 0.3 e at most, in perchlorates, where our DFT code's match a calculation with all the electrons."}, "notes": ["Sites are numbered by element in the order of the structure's list, and are given only where an element's atoms differ by 0.05 e or more.", "A Bader charge is not an oxidation state: in a salt it's usually smaller, and in an alloy it also counts how the atoms share the space.", "Our own script averages the atoms' charges, and gives any maximum of the density on a bond between two like atoms of a non-metal or metalloid to those atoms.", "The values leave out spin–orbit coupling."], "caution": "The crystal's structure or ground state is in some doubt; see the notes after the results.", "values": {"mean_charges_e": {"Cs": 0.85, "Au": 0.24, "I": -0.27, "Cl": -0.55}, "charges_of_unlike_sites_e": {"Au1": 0.14, "Au2": 0.33}, "mean_basin_volumes_Å3": {"Cs": 40.6, "Au": 22.4, "I": 44.2, "Cl": 33.1}}, "structure": {"cell": {"a": 8.15, "c": 11.101}, "sites": [["Cs", "4d", 0, 0.5, 0.25], ["Au", "2a", 0, 0, 0], ["Au", "2b", 0, 0, 0.5], ["I", "8h", 0.2323, 0.2323, 0], ["Cl", "4e", 0, 0, 0.291]], "relaxed_in": "r²SCAN+rVV10", "starting_structure": "a calculated one, made by putting other elements into a structure from the Materials Project or the Crystallography Open Database and relaxing it with the learned potential PET-OMat"}, "ground_state": {"method": "r²SCAN+rVV10", "program": "our DFT code", "energy_above_hull_meV_per_atom": 5, "magnetic_order": "none"}, "notes_on_the_results": {"notes": ["The remaining notes are on the crystal's structure and ground state.", "In our tests on compounds of Rh, Ir, Pd, Pt or Au with oxygen or a halogen, so narrow a gap in r²SCAN+rVV10 was typically 45 to 65% narrower than HSE06's, which may itself be too wide."]}, "run_times": {"this_property": ["Our DFT code, r²SCAN+rVV10 single point with Bader charges (10 atoms, 5×5×5 k-mesh): 22 s on 4 vCPUs (Intel Xeon)."]}}